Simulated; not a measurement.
{"material": "amorphous Sb₅₃Ge₇Se₂₇Te₁₃", "family": "selector and phase-change alloys", "design": {"base": "Sb", "second": "Se", "second_percent": 27, "third": "Te", "third_percent": 13, "fourth": "Ge", "fourth_percent": 7}, "nominal_atomic_percent": {"Ge": 7.0, "Sb": 53.0, "Se": 27.0, "Te": 13.0}, "method": "One cell of this glass, which learned potentials quenched from the melt and DFT then relaxed. One cell's values scatter about the glass's. The melts were cooled under a load, which was chosen to bring six trial glasses near their measured densities. So fast a quench leaves more disorder than a real glass has, and the composition may really crystallise or unmix. VASP then calculated the cells in r²SCAN+rVV10 at one k-point, without spin. A cell counts as relaxed if no force is over 0.15 eV/Å. A learned potential proposes how the ions follow a strain or a field, and directions in which it slides are pinned. That can leave one cell's modulus a fifth too high. The moduli are Voigt's averages, an upper bound. Neighbours are counted within 0.4 Å of the sum of their covalent radii but not across four-membered rings, and their means are over the atoms. The mean bond length averages each kind of bond's median. The formation energy is from the elements' crystals and molecules, whose runs had their own cutoff and k-meshes, with no correction. The electrons' responses are plain r²SCAN's. The spectrum is of independent electrons on a finer mesh, with the empty bands raised by HSE06's shift. Tauc's line is fitted where α is 100,000 to 400,000 per cm. The index is at 1550 nm, from that spectrum alone. The index leaves out the defects' absorption, below the Tauc gap or under 0.25 eV in r²SCAN. A nearly gapless cell's index can be a fifth from the others'.", "check_against_measurements": {"summary": "Against measurements on chalcogenide films and glasses, this method's mean error, and its root-mean-square error in a change, were: density 3% low and 4% (32 cases, and 1 with no value); Young's modulus 14% low and 20% (32 cases); index 7% high and 11% (18 cases); dielectric constant κ 4% high and 24% (8 cases, and 2 with no value); Tauc gap 22% low and 29% (27 cases). Over amorphous materials of all sorts, they were 1% high and 2% for 50 bond lengths, and 1% high and 13% for 53 coordination numbers. Between like materials the Tauc gap did no better than predicting no change. There were too few cases to judge dielectric constant κ. No formation energy or thermal conductivity was compared.", "properties": {"density": {"bar": "met", "least_change_taken_as_resolved": "10%"}, "Young's modulus": {"bar": "missed, with an error in a change of 20%, against a bar of 13% and 44% for predicting no change", "least_change_taken_as_resolved": "22%"}, "refractive index": {"bar": "missed, with an error in a change of 11%, against a bar of 3.5% and 22% for predicting no change", "least_change_taken_as_resolved": "13%"}, "mean bond length": {"bar": "missed, with an error in a change of 2.7% among films, against a bar of 2% and 22% for predicting no change", "least_change_taken_as_resolved": "4%"}, "mean coordination number": {"bar": "missed, with an error in a change of 13% (15% among films), against a bar of 10% and 69% for predicting no change", "least_change_taken_as_resolved": "17%"}}, "failed": {"Tauc gap, between like materials": "an error in a change of 29%, against a bar of 9% and 24% for predicting no change"}}, "atoms_in_the_cell": {"Ge": 7, "Sb": 52, "Se": 27, "Te": 13}, "density_g_per_cm3": 5.642, "youngs_modulus_gpa": 25.119, "mean_coordination": 2.788, "mean_bond_length_angstrom": 2.758, "formation_energy_ev_per_atom": -0.026, "bulk_modulus_gpa": 19.269, "shear_modulus_gpa": 9.791, "failures": [], "structure_from_the_learned_potential": {"cubic_cell_side_angstrom": 14.412, "positions_angstrom": {"Ge": [[1.32, 2.689, 5.794], [12.586, 9.528, 2.209], [1.105, 0.576, 8.727], [12.655, 11.905, 1.373], [11.011, 13.881, 3.598], [1.219, 8.802, 3.034], [5.291, 12.826, 12.234]], "Sb": [[13.257, 4.6, 8.876], [0.187, 7.025, 7.973], [7.742, 11.588, 9.579], [1.436, 10.566, 6.554], [12.187, 7.516, 6.367], [13.299, 11.978, 6.934], [12.781, 4.735, 13.485], [2.043, 14.231, 12.011], [8.593, 10.981, 4.948], [6.533, 2.403, 4.195], [9.557, 9.502, 10.605], [8.654, 5.383, 14.011], [5.517, 0.192, 10.261], [2.543, 6.534, 1.146], [2.844, 2.292, 0.629], [5.055, 7.9, 11.714], [9.418, 0.471, 7.13], [1.883, 5.733, 11.508], [13.595, 13.278, 9.519], [1.187, 4.586, 14.002], [3.126, 3.842, 7.43], [7.295, 2.914, 8.409], [8.892, 2.005, 1.93], [6.309, 13.585, 6.402], [4.922, 4.911, 1.374], [12.554, 10.056, 12.778], [4.166, 8.185, 6.581], [9.43, 3.837, 10.063], [6.891, 7.664, 14.127], [11.687, 2.911, 4.616], [5.663, 5.275, 8.88], [6.585, 7.119, 2.522], [2.375, 12.524, 4.59], [11.331, 0.041, 13.298], [0.43, 0.702, 14.233], [1.126, 11.542, 10.684], [6.462, 6.374, 6.348], [1.486, 2.948, 3.163], [6.453, 1.804, 0.235], [8.466, 8.037, 7.676], [9.139, 0.119, 11.36], [10.772, 7.451, 14.084], [0.667, 5.707, 3.282], [4.244, 10.168, 1.202], [8.892, 9.614, 13.457], [2.143, 6.182, 6.059], [6.053, 12.233, 2.281], [3.224, 11.139, 8.786], [14.235, 9.014, 10.576], [3.535, 13.96, 8.315], [1.338, 3.167, 9.603], [13.215, 2.285, 2.252]], "Se": [[14.056, 11.908, 13.828], [8.027, 2.438, 11.837], [11.764, 0.564, 5.904], [10.648, 2.308, 0.018], [4.917, 1.27, 5.895], [13.517, 13.441, 2.98], [11.205, 11.605, 11.17], [9.321, 8.479, 5.197], [13.122, 6.023, 11.218], [6.05, 10.674, 11.745], [8.076, 14.133, 4.537], [14.231, 8.371, 0.971], [4.517, 8.513, 3.233], [13.658, 9.557, 4.332], [6.576, 10.106, 7.838], [10.613, 8.188, 2.171], [4.812, 0.896, 2.024], [3.399, 12.729, 13.651], [10.637, 6.15, 7.951], [11.012, 11.561, 4.364], [0.743, 0.465, 6.318], [13.65, 4.002, 5.973], [8.792, 4.617, 2.138], [12.672, 4.9, 2.23], [2.028, 11.195, 2.266], [7.873, 10.413, 2.438], [9.813, 12.426, 7.806]], "Te": [[10.232, 12.632, 0.753], [3.366, 7.865, 9.257], [8.436, 3.75, 5.957], [11.031, 1.52, 9.478], [7.281, 13.588, 13.809], [5.008, 11.487, 4.932], [1.913, 8.432, 12.531], [7.549, 6.81, 10.62], [4.019, 1.893, 12.021], [4.582, 5.155, 12.34], [4.502, 4.428, 4.146], [12.023, 9.745, 8.144], [13.643, 2.253, 12.146]]}}, "structure_relaxed_by_dft": {"cubic_cell_side_angstrom": 14.626, "positions_angstrom": {"Ge": [[1.338, 2.711, 5.819], [12.782, 9.7, 2.281], [1.059, 0.65, 8.754], [12.819, 12.077, 1.453], [11.18, 14.038, 3.662], [1.226, 8.884, 3.129], [5.453, 12.979, 12.406]], "Sb": [[13.445, 4.623, 9.016], [0.122, 7.064, 8.078], [7.962, 11.733, 9.791], [1.434, 10.761, 6.705], [12.363, 7.603, 6.409], [13.501, 12.127, 6.992], [12.954, 4.738, 13.548], [2.134, 14.514, 12.16], [8.726, 11.09, 5.037], [6.626, 2.422, 4.25], [9.848, 9.694, 10.8], [8.914, 5.49, 14.226], [5.599, 0.153, 10.393], [2.493, 6.616, 1.125], [2.898, 2.404, 0.66], [5.147, 8.087, 11.782], [9.547, 0.419, 7.252], [1.825, 5.962, 11.64], [13.761, 13.489, 9.555], [1.173, 4.685, 14.109], [3.116, 3.917, 7.483], [7.361, 2.925, 8.478], [8.937, 2.08, 1.952], [6.358, 13.825, 6.567], [4.925, 5.033, 1.402], [12.753, 10.267, 13.053], [4.238, 8.266, 6.756], [9.515, 3.818, 10.193], [7.053, 7.734, 14.246], [11.891, 2.828, 4.745], [5.758, 5.304, 8.999], [6.689, 7.23, 2.448], [2.456, 12.666, 4.696], [11.482, 0.015, 13.616], [0.574, 0.721, 14.426], [1.044, 11.831, 10.855], [6.541, 6.499, 6.487], [1.443, 2.997, 3.15], [6.494, 1.861, 0.228], [8.579, 8.165, 7.761], [9.348, 0.116, 11.578], [11.054, 7.502, 14.348], [0.601, 5.749, 3.215], [4.357, 10.39, 1.362], [9.155, 9.67, 13.657], [2.135, 6.292, 6.15], [6.133, 12.481, 2.479], [3.167, 11.409, 8.953], [14.43, 9.234, 10.864], [3.546, 14.219, 8.46], [1.339, 3.242, 9.676], [13.375, 2.261, 2.283]], "Se": [[14.226, 12.143, 14.103], [8.261, 2.447, 12.078], [11.94, 0.512, 6.043], [10.817, 2.292, 0.104], [4.99, 1.275, 5.914], [13.68, 13.652, 3.059], [11.406, 11.8, 11.38], [9.399, 8.586, 5.249], [13.217, 6.11, 11.289], [6.464, 10.877, 12.14], [8.18, 14.341, 4.74], [14.473, 8.542, 1.048], [4.672, 8.658, 3.276], [13.886, 9.734, 4.404], [6.74, 10.292, 8.061], [10.777, 8.385, 2.178], [4.762, 0.847, 1.912], [3.452, 12.811, 13.661], [10.725, 6.219, 7.874], [11.151, 11.691, 4.444], [0.802, 0.458, 6.327], [13.844, 3.945, 6.063], [8.939, 4.7, 2.111], [12.892, 4.882, 2.125], [2.088, 11.305, 2.396], [7.945, 10.646, 2.515], [9.995, 12.627, 7.991]], "Te": [[10.371, 12.813, 0.86], [3.38, 8.115, 9.424], [8.543, 3.694, 6.037], [11.178, 1.552, 9.656], [7.372, 13.908, 14.009], [5.104, 11.645, 5.087], [1.961, 8.591, 12.743], [7.558, 6.846, 10.681], [4.164, 1.911, 12.056], [4.505, 5.376, 12.524], [4.549, 4.416, 4.17], [12.265, 9.877, 8.223], [13.858, 2.208, 12.343]]}}, "run_times": ["melt and quench on a learned NEP in LAMMPS, and an anneal on PET-MAD-S 1.6, 6 runs (99 to 101 atoms): 990 to 1,607 s each on 4 vCPUs (AMD EPYC).", "r²SCAN+rVV10 relaxation in VASP, 6 runs (99 to 101 atoms): 497 to 2,903 s each on 16 vCPUs (AMD EPYC, Intel Xeon).", "r²SCAN response to a field in VASP (99 atoms): 8,650 s on 16 vCPUs (AMD EPYC).", "r²SCAN+rVV10 force constants in VASP (99 atoms): 626 s on 16 vCPUs (AMD EPYC).", "r²SCAN+rVV10 elastic constants in VASP, with no result: 3,734 s on 16 vCPUs (AMD EPYC).", "HSE06 levels in VASP, 4 runs (99 to 101 atoms): 195 to 265 s each on 16 vCPUs (AMD EPYC, Intel Xeon).", "r²SCAN optical spectrum in VASP, 4 runs (99 to 101 atoms): 574 to 934 s each on 16 vCPUs (AMD EPYC).", "r²SCAN response to a field in VASP, with no result, 3 runs: 127 to 11,694 s each on 16 vCPUs (AMD EPYC).", "r²SCAN+rVV10 elastic constants in VASP, 5 runs (99 to 101 atoms): 1,058 to 1,572 s each on 16 vCPUs (AMD EPYC)."]}